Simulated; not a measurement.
{"series": "Metals through monolayer 1H-WSe₂ with no defect, at 6% biaxial tension", "what_changes": "the metal", "about": "These values are gathered from the members' own records, and the series may have further members that aren't given here. A pair of members is compared in the methods that have both. The methods disagree on it if two put it in opposite orders, each by more than any stated margin, and it's otherwise too close to tell if one is within that margin. Signs are counted likewise. A percentage is null where the mean size is within the margin. Agreement between methods doesn't show that they're right.", "quantities": [{"quantity": "the barrier for one neutral atom to pass through, from where it lands on the upper face (0 where it falls into the opening; a low one can hide a deep trap, as it leaves out the energy to get away), in eV", "methods_and_checks": ["Plane-wave PAW DFT in our DFT code, on a neutral, free-standing sheet. r²SCAN+rVV10 (in TaS₂ and NbS₂, rev-vdW-DF2) relaxed the minima and paths, which the learned potential PET-MAD-S 1.6 proposed, and the other functionals are single points at its structures. The barriers are unchecked, as we found no measured one for a metal's passage through a known opening. Against related measurements, mostly on supported sheets or bulk crystals, r²SCAN+rVV10 missed two of our marks. Taking a top under the free atom's energy plus 0.3 eV as passable, it gave 4 of 5 reported outcomes (3 of them inferred with DFT's help), but not the only one that was blocked, Au at bilayer silica. For K on graphene it gave a binding 46% (0.46 eV) stronger, and a height just over 7% lower, than those on graphite, against marks of 25% and 7%. It met our marks on 6 bond lengths in graphene's holes (1.2% off on average; 4 are EXAFS fits of N-doped carbon powders) and on adatoms' sites and magnetism (5 of 6 right, but not Co's site). The search can miss a lower path or minimum. A second one, with other random starts and twice the effort, moved 5 of 58 random cases' barriers by over 0.1 eV: one down by 0.4 eV (53%), and four up by 8 to 14%. Another learned potential led DFT to a barrier over 0.1 eV lower in 2 of 27 (by 4 to 5%), and to such a deeper minimum in 1 of 28 (by 7% of its binding). Cells about twice as large moved 10 barriers by 0.05 eV on average (1.5% of their mean, but 45% of the smallest), and their binding energies by up to 7%, though the cases that depend most on the k-mesh weren't among them. In 4 cases VASP, on the same structures, differed by up to 0.02 eV in the barrier (at most 8%) and up to 0.13 eV in the binding energy (29% of that one)."], "members": [{"member": "Li", "r²SCAN+rVV10": 2.2, "HSE06+rVV10": 1.99, "rev-vdW-DF2": 2.39, "RPBE": 2.25}, {"member": "Na", "r²SCAN+rVV10": 2.96, "HSE06+rVV10": 2.6, "rev-vdW-DF2": 3.11, "RPBE": 3.22}, {"member": "Al", "note": "A trap lies on the path, out of which the atom has to climb about 2.2 eV in r²SCAN+rVV10, more than the barrier from above.", "r²SCAN+rVV10": 1.23, "HSE06+rVV10": 1.35, "rev-vdW-DF2": 1.36, "RPBE": 1.32}, {"member": "Ti", "note": "A trap lies on the path, out of which the atom has to climb about 2.3 eV in r²SCAN+rVV10, more than the barrier from above. The highest hop stays outside the sheet, on one face, so the crossing itself is easier than the barrier. In r²SCAN+rVV10 the cell's moment is 2 μB at the upper landing and 4 at the top, so the barrier assumes that the spin changes freely on the way. The finer k-mesh moved r²SCAN+rVV10's barrier from 0.60 to 0.51 eV, so it probably depends on the cell's size too. On that mesh the guest leaves a band partly filled, which at this coverage costs an energy that a lone atom wouldn't pay.", "r²SCAN+rVV10": 0.51, "HSE06+rVV10": 0.59, "rev-vdW-DF2": 0.48, "RPBE": 0.44}, {"member": "Cr", "note": "A trap lies on the path, out of which the atom has to climb about 1.2 eV in r²SCAN+rVV10, more than the barrier from above. The top is a crossing of two electronic states, and not a smooth saddle. Other functionals would put that crossing elsewhere, so their single points there are probably too low.", "r²SCAN+rVV10": 0.87, "HSE06+rVV10": 1.08, "rev-vdW-DF2": 0.4, "RPBE": 0.62}, {"member": "Mn", "note": "A trap lies on the path, out of which the atom has to climb about 1.2 eV in r²SCAN+rVV10, more than the barrier from above. In r²SCAN+rVV10 the cell's moment is 7 μB at the upper landing and 3 at the top, so the barrier assumes that the spin changes freely on the way.", "r²SCAN+rVV10": 0.49, "HSE06+rVV10": 0.62, "rev-vdW-DF2": 0.14, "RPBE": 0.31}, {"member": "Co", "note": "A trap lies on the path, out of which the atom has to climb about 1.2 eV in r²SCAN+rVV10, more than the barrier from above. A negative barrier means that those single points put the top's structure under the landing's, so that they show no barrier at that structure. In r²SCAN+rVV10 the cell's moment is 3 μB at the upper landing and 1 at the top, so the barrier assumes that the spin changes freely on the way. The finer k-mesh moved r²SCAN+rVV10's barrier from 0.27 to 0.16 eV, so it probably depends on the cell's size too. On that mesh the guest leaves a band partly filled, which at this coverage costs an energy that a lone atom wouldn't pay.", "r²SCAN+rVV10": 0.16, "HSE06+rVV10": 0.73, "rev-vdW-DF2": -0.2, "RPBE": -0.09}, {"member": "Ni", "r²SCAN+rVV10": 0.83, "HSE06+rVV10": 0.79, "rev-vdW-DF2": 0.77, "RPBE": 0.79}, {"member": "Cu", "r²SCAN+rVV10": 0.68, "HSE06+rVV10": 0.85, "rev-vdW-DF2": 0.74, "RPBE": 0.92}, {"member": "Mo", "note": "A trap lies on the path, out of which the atom has to climb about 3.3 eV in r²SCAN+rVV10, more than the barrier from above. A negative barrier means that those single points put the top's structure under the landing's, so that they show no barrier at that structure. The finer k-mesh moved r²SCAN+rVV10's barrier from 0.24 to 0.13 eV, so it probably depends on the cell's size too. On that mesh the guest leaves a band partly filled, which at this coverage costs an energy that a lone atom wouldn't pay.", "r²SCAN+rVV10": 0.13, "HSE06+rVV10": 0.23, "rev-vdW-DF2": -0.05, "RPBE": -0.01}, {"member": "Ru", "note": "From above the atom can stop at a height of 2.6 Å, but a way that never rises more than 0.1 eV above that leads on to a minimum that is 1.24 eV lower, in r²SCAN+rVV10 on the coarser k-mesh, if the spin changes freely. So that minimum is taken as the landing. In r²SCAN+rVV10 the cell's moment is 0 μB at the upper landing and 2 at the top, so the barrier assumes that the spin changes freely on the way. The finer k-mesh moved r²SCAN+rVV10's barrier from 0.49 to 0.39 eV, so it probably depends on the cell's size too.", "HSE06+rVV10": 0.16, "rev-vdW-DF2": 0.49, "RPBE": 0.52}, {"member": "Pd", "note": "In r²SCAN+rVV10 the cell's moment is 0 μB at the upper landing and 2 at the top, so the barrier assumes that the spin changes freely on the way.", "r²SCAN+rVV10": 1.46, "HSE06+rVV10": 1.49, "rev-vdW-DF2": 1.57, "RPBE": 1.91}, {"member": "Ag", "note": "The finer k-mesh moved r²SCAN+rVV10's binding energy from 1.00 to 0.85 eV, so it probably depends on the cell's size too. On that mesh the guest leaves a band partly filled, which at this coverage costs an energy that a lone atom wouldn't pay.", "r²SCAN+rVV10": 1.74, "HSE06+rVV10": 1.81, "rev-vdW-DF2": 1.77, "RPBE": 1.93}, {"member": "In", "r²SCAN+rVV10": 2.8, "HSE06+rVV10": 2.38, "rev-vdW-DF2": 3.02, "RPBE": 3.29}, {"member": "Ta", "note": "A trap lies on the path, out of which the atom has to climb about 4.8 eV in r²SCAN+rVV10, more than the barrier from above. A negative barrier means that those single points put the top's structure under the landing's, so that they show no barrier at that structure.", "r²SCAN+rVV10": 0.02, "HSE06+rVV10": 0.02, "rev-vdW-DF2": -0.09, "RPBE": -0.02}, {"member": "W", "note": "A trap lies on the path, out of which the atom has to climb about 3.0 eV in r²SCAN+rVV10, more than the barrier from above.", "r²SCAN+rVV10": 1.35, "HSE06+rVV10": 1.34, "rev-vdW-DF2": 1.24, "RPBE": 1.21}, {"member": "Ir", "note": "A trap lies on the path, out of which the atom has to climb about 1.6 eV in r²SCAN+rVV10, more than the barrier from above.", "r²SCAN+rVV10": 0.7, "HSE06+rVV10": 0.52, "rev-vdW-DF2": 0.75, "RPBE": 0.81}, {"member": "Pt", "note": "A trap lies on the path, out of which the atom has to climb about 1.3 eV in r²SCAN+rVV10, more than the barrier from above.", "r²SCAN+rVV10": 0.99, "HSE06+rVV10": 1.0, "rev-vdW-DF2": 0.98, "RPBE": 0.99}, {"member": "Au", "r²SCAN+rVV10": 1.18, "HSE06+rVV10": 1.09, "rev-vdW-DF2": 1.46, "RPBE": 1.97}]}, {"quantity": "the atom's binding energy in the deepest minimum that was found at the opening with the sheet's atoms in their places, from the free atom (positive where it binds), in eV", "methods_and_checks": ["Plane-wave PAW DFT in our DFT code, on a neutral, free-standing sheet. r²SCAN+rVV10 (in TaS₂ and NbS₂, rev-vdW-DF2) relaxed the minima and paths, which the learned potential PET-MAD-S 1.6 proposed, and the other functionals are single points at its structures. The barriers are unchecked, as we found no measured one for a metal's passage through a known opening. Against related measurements, mostly on supported sheets or bulk crystals, r²SCAN+rVV10 missed two of our marks. Taking a top under the free atom's energy plus 0.3 eV as passable, it gave 4 of 5 reported outcomes (3 of them inferred with DFT's help), but not the only one that was blocked, Au at bilayer silica. For K on graphene it gave a binding 46% (0.46 eV) stronger, and a height just over 7% lower, than those on graphite, against marks of 25% and 7%. It met our marks on 6 bond lengths in graphene's holes (1.2% off on average; 4 are EXAFS fits of N-doped carbon powders) and on adatoms' sites and magnetism (5 of 6 right, but not Co's site). The search can miss a lower path or minimum. A second one, with other random starts and twice the effort, moved 5 of 58 random cases' barriers by over 0.1 eV: one down by 0.4 eV (53%), and four up by 8 to 14%. Another learned potential led DFT to a barrier over 0.1 eV lower in 2 of 27 (by 4 to 5%), and to such a deeper minimum in 1 of 28 (by 7% of its binding). Cells about twice as large moved 10 barriers by 0.05 eV on average (1.5% of their mean, but 45% of the smallest), and their binding energies by up to 7%, though the cases that depend most on the k-mesh weren't among them. In 4 cases VASP, on the same structures, differed by up to 0.02 eV in the barrier (at most 8%) and up to 0.13 eV in the binding energy (29% of that one)."], "members": [{"member": "Li", "r²SCAN+rVV10": 2.1, "HSE06+rVV10": 2.15, "rev-vdW-DF2": 1.88, "RPBE": 1.55}, {"member": "Na", "r²SCAN+rVV10": 1.7, "HSE06+rVV10": 1.7, "rev-vdW-DF2": 1.35, "RPBE": 1.02}, {"member": "Al", "note": "In its deepest minimum the guest has taken the site of one W, which it has pushed 1.7 Å away. That minimum still counts, as that atom keeps at least half of its bonds.", "r²SCAN+rVV10": 2.78, "HSE06+rVV10": 3.31, "rev-vdW-DF2": 2.15, "RPBE": 1.63}, {"member": "Ti", "note": "In its deepest minimum the guest has opened a bond of the sheet, and pushed one W 1.7 Å from its site. That minimum still counts, as each atom keeps at least half of its bonds. The finer k-mesh moved r²SCAN+rVV10's barrier from 0.60 to 0.51 eV, so it probably depends on the cell's size too. On that mesh the guest leaves a band partly filled, which at this coverage costs an energy that a lone atom wouldn't pay.", "r²SCAN+rVV10": 4.8, "HSE06+rVV10": 5.07, "rev-vdW-DF2": 4.86, "RPBE": 3.96}, {"member": "Cr", "note": "The top is a crossing of two electronic states, and not a smooth saddle. Other functionals would put that crossing elsewhere, so their single points there are probably too low.", "r²SCAN+rVV10": 1.8, "HSE06+rVV10": 1.41, "rev-vdW-DF2": 2.33, "RPBE": 1.4}, {"member": "Mn", "r²SCAN+rVV10": 2.04, "HSE06+rVV10": 1.4, "rev-vdW-DF2": 2.37, "RPBE": 1.52}, {"member": "Co", "note": "The finer k-mesh moved r²SCAN+rVV10's barrier from 0.27 to 0.16 eV, so it probably depends on the cell's size too. On that mesh the guest leaves a band partly filled, which at this coverage costs an energy that a lone atom wouldn't pay.", "r²SCAN+rVV10": 3.18, "HSE06+rVV10": 2.29, "rev-vdW-DF2": 3.46, "RPBE": 2.46}, {"member": "Ni", "r²SCAN+rVV10": 3.83, "HSE06+rVV10": 2.99, "rev-vdW-DF2": 3.85, "RPBE": 2.9}, {"member": "Cu", "r²SCAN+rVV10": 1.89, "HSE06+rVV10": 1.63, "rev-vdW-DF2": 1.36, "RPBE": 0.75}, {"member": "Mo", "note": "In its deepest minimum the guest has opened a bond of the sheet, and pushed one W 1.6 Å from its site. That minimum still counts, as each atom keeps at least half of its bonds. The finer k-mesh moved r²SCAN+rVV10's barrier from 0.24 to 0.13 eV, so it probably depends on the cell's size too. On that mesh the guest leaves a band partly filled, which at this coverage costs an energy that a lone atom wouldn't pay.", "r²SCAN+rVV10": 4.27, "HSE06+rVV10": 4.85, "rev-vdW-DF2": 4.78, "RPBE": 3.44}, {"member": "Ru", "note": "The finer k-mesh moved r²SCAN+rVV10's barrier from 0.49 to 0.39 eV, so it probably depends on the cell's size too.", "r²SCAN+rVV10": 3.79, "HSE06+rVV10": 3.42, "rev-vdW-DF2": 4.25, "RPBE": 2.98}, {"member": "Pd", "r²SCAN+rVV10": 2.67, "HSE06+rVV10": 2.27, "rev-vdW-DF2": 2.35, "RPBE": 1.56}, {"member": "Ag", "note": "The finer k-mesh moved r²SCAN+rVV10's binding energy from 1.00 to 0.85 eV, so it probably depends on the cell's size too. On that mesh the guest leaves a band partly filled, which at this coverage costs an energy that a lone atom wouldn't pay.", "r²SCAN+rVV10": 0.85, "HSE06+rVV10": 0.88, "rev-vdW-DF2": 0.47, "RPBE": -0.2}, {"member": "In", "r²SCAN+rVV10": 1.68, "HSE06+rVV10": 1.81, "rev-vdW-DF2": 1.52, "RPBE": 0.92}, {"member": "Ta", "note": "In its deepest minimum the guest has opened a bond of the sheet, and pushed one W 1.7 Å from its site. That minimum still counts, as each atom keeps at least half of its bonds.", "r²SCAN+rVV10": 7.18, "HSE06+rVV10": 7.81, "rev-vdW-DF2": 6.74, "RPBE": 5.69}, {"member": "W", "note": "In its deepest minimum the guest has opened a bond of the sheet, and pushed one W 1.6 Å from its site. That minimum still counts, as each atom keeps at least half of its bonds.", "r²SCAN+rVV10": 6.12, "HSE06+rVV10": 6.81, "rev-vdW-DF2": 6.31, "RPBE": 4.98}, {"member": "Ir", "note": "In its deepest minimum the guest has opened a bond of the sheet, and pushed one W 1.6 Å from its site. That minimum still counts, as each atom keeps at least half of its bonds.", "r²SCAN+rVV10": 5.78, "HSE06+rVV10": 6.12, "rev-vdW-DF2": 5.68, "RPBE": 4.32}, {"member": "Pt", "note": "In its deepest minimum the guest has opened a bond of the sheet, and pushed one W 1.7 Å from its site. That minimum still counts, as each atom keeps at least half of its bonds.", "r²SCAN+rVV10": 4.21, "HSE06+rVV10": 4.45, "rev-vdW-DF2": 3.8, "RPBE": 2.48}, {"member": "Au", "r²SCAN+rVV10": 1.0, "HSE06+rVV10": 0.85, "rev-vdW-DF2": 0.9, "RPBE": 0.28}], "agreement": {"margin": 0.1, "all methods": {"on_each_member's_sign": {"agree": 18, "disagree": 1}, "on_each_pair's_order": {"agree": 142, "disagree": 17, "too_close_to_tell": 12}}, "HSE06+rVV10 against r²SCAN+rVV10": {"on_each_member's_sign": {"agree": 19, "disagree": 0}, "on_each_pair's_order": {"agree": 154, "disagree": 7, "too_close_to_tell": 10}, "mean_difference": -0.0237, "mean_absolute_difference_as_percent_of_the_mean_size": 12.0, "mean_absolute_difference_in_changes_between_members_as_percent_of_their_mean_size": 27.5}, "rev-vdW-DF2 against r²SCAN+rVV10": {"on_each_member's_sign": {"agree": 19, "disagree": 0}, "on_each_pair's_order": {"agree": 153, "disagree": 6, "too_close_to_tell": 12}, "mean_difference": -0.0663, "mean_absolute_difference_as_percent_of_the_mean_size": 9.8, "mean_absolute_difference_in_changes_between_members_as_percent_of_their_mean_size": 20.8}, "RPBE against r²SCAN+rVV10": {"on_each_member's_sign": {"agree": 18, "disagree": 1}, "on_each_pair's_order": {"agree": 156, "disagree": 4, "too_close_to_tell": 11}, "mean_difference": -0.949, "mean_absolute_difference_as_percent_of_the_mean_size": 29.2, "mean_absolute_difference_in_changes_between_members_as_percent_of_their_mean_size": 19.5}}}]}